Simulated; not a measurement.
{"formula": "K2PuO4(O2)", "space_group": "C2/m", "property": "refractive index and optical absorption", "method": {"name": "r²SCAN by independent particles, moved to HSE06's gap, without excitons, local fields, phonons or spin–orbit coupling", "program": "dft", "known_error": "We have no test on magnets, and in our tests on 54 other crystals with direct gaps over 1.2 eV, it missed the refractive index measured below the gap by 3% on average."}, "notes": ["Spin–orbit coupling, which is left out, splits a partly filled f shell, and may change the gap and this spectrum markedly.", "The onsets share the error of HSE06's gap. We have no test on such magnets, and in our tests on four magnetic dioxides of actinides HSE06 missed the measured gap by 0.3 eV on average.", "Coordinates of k are in the reciprocal axes of the conventional cell.", "The remaining notes are on the crystal's structure and ground state.", "A partly filled 5f shell has several states in r²SCAN, and a calculation can end in one that is up to 0.1 eV per atom above the lowest, with another gap and another ranking of the magnetic orders.", "r²SCAN puts the filled 5f levels of plutonium too high and the empty ones too low, so the real gap may be much wider than r²SCAN's, as it was by 1.5 to 2 eV in our tests of three dioxides.", "With spin–orbit coupling a gap in r²SCAN is usually too narrow, so it needn't be nearer the real one than the gap without.", "r²SCAN can choose the wrong magnetic order, or give one to a crystal that really has none."], "caution": "Some of these results are doubtful; see the notes after them.", "values": {"refractive_index_at_long_wavelengths": 1.75, "electronic_permittivity": 3.07, "refractive_index_at_589_nm": 1.81, "refractive_index_at_589_nm_by_polarisation": {"at 26° from c": 1.66, "along b": 1.85, "at 15° from a": 1.91}, "birefringence_at_long_wavelengths": 0.251, "birefringence_at_589_nm": 0.247, "abbe_number": null, "onset_of_direct_absorption_at_1_per_μm_eV": 2.91, "onset_above_band_gap_eV": 0.35, "onset_of_direct_absorption_at_10_per_μm_eV": 4.34, "direct_absorption_at_589_nm_per_μm": 0, "efficiency_of_an_ideal_solar_cell_0.5_μm_thick_by_direct_absorption_percent": 4.6}, "structure": {"cell": {"a": 7.422, "b": 11.124, "c": 5.363, "beta": 130.78}, "sites": [["K", "4g", 0, 0.3341, 0], ["Pu", "2a", 0, 0, 0], ["O", "4i", 0.1026, 0, 0.5317], ["O", "8j", 0.225, 0.1197, 0.1606]], "relaxed_in": "r²SCAN", "starting_structure": "a calculated one from the Alexandria database"}, "ground_state": {"method": "r²SCAN", "program": "dft", "energy_above_hull_meV_per_atom": 57, "magnetic_order": "ferromagnetic", "kind_of_order_is_decided_in_this_method": false}, "notes_on_the_results": {"notes": ["Every transition is moved up by 1.63 eV, which makes the least direct gap 2.56 eV, as in HSE06. That is also its band gap.", "The transition across r²SCAN's least direct gap, at the zone-boundary point k = (0, 0, 0.5), is forbidden or nearly so: its Kane energy 2|p|²/m is under 0.01 eV. No transition at that point up to 3.0 eV higher has a mean Kane energy of 1 eV.", "Direct absorption that is under 1 per μm, but can still matter in a thick piece, begins at the least direct gap of 2.56 eV.", "Some polarisation reaches 1 per μm at 2.90 eV, and each has done so by 4.14 eV. But they don't all reach it at once until 4.32 eV.", "Up to 10 eV, the mean ε₂, smoothed by 0.1 eV, has 5 peaks, of which the lowest in energy and the most prominent are 0.78 at 3.1 eV, 3.5 at 4.6 eV, 4.5 at 7.5 eV and 4.0 at 9.0 eV.", "The mean index rises by 0.0649 from 656 to 486 nm, for an Abbe number of 12.5, which doesn't count, since the crystal absorbs at or near those wavelengths.", "Sunlight (AM1.5G) offers 5.5 mA/cm² above the band gap of 2.56 eV, of which a film 500 nm thick on a mirror, with no reflection at its front, absorbs 2.2. With only the radiative loss of a perfect absorber with that gap, a film's efficiency would be 4.6%. That is as uncertain as the absorption near the edge.", "The shift exceeds the gap that it corrects, so the strength of the absorption near the edge is uncertain. Where that absorption is strong, the index is uncertain too, even at long wavelengths. In a magnet one shift for all transitions is crude, and those within an ion's own shell, which colour many such crystals, are missing. Local fields, which are strong in a molecule or a molecular ion, would lower the index most along its bonds, and can halve the birefringence. With Pu, spin–orbit coupling could lower the edge by anything from almost nothing to about 1.2 eV, and no value from this spectrum is corrected for that. If p, d or f levels of Pu form a band edge, spin–orbit coupling mixes them, which can brighten a weak or forbidden transition, though not one that parity forbids, and can shrink the spread between polarisations. r²SCAN misplaces the f levels of Pu, so the transitions from or to them are unreliable.", "The remaining notes are on the crystal's structure and ground state.", "The ground state's moments on plutonium are the spins alone, without the orbital moments that spin–orbit coupling brings. The real moments on plutonium, and their order, may be quite different, or they may vanish.", "The magnetic order is undecided, since the lowest states are too close to rank with confidence."]}, "run_times": {"this_property": ["HSE06 single point with band energies, 2 runs (9 atoms, 45 k-points, bands at 5 k-points, spin-polarised): 1.8 to 2.3 min each on 16 vCPUs (Intel Xeon).", "PBEsol+U single point, 7 runs (9 atoms, 16 k-points, spin-polarised): 5 to 47 s each on 4 vCPUs, summing to 1.9 min.", "PBEsol+U search for the lowest filling of the orbitals (9 atoms, 16 k-points, spin-polarised, light settings): 17 s on 4 vCPUs (AMD EPYC).", "r²SCAN single point with independent-particle optics, 2 runs (9 atoms, 384 k-points, spin-polarised): 49 s (1 k-point for the optics, 25 empty bands) and 5.8 min (46 empty bands, k·p interpolation between the k-points) on 16 vCPUs (Intel Xeon).", "Together these used 3.0 vCPU-hours."]}}